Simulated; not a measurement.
{"molecule": "Ta(NtBu)(NH2)", "what": "The cross section and rate for the ionisation of amido(tert-butylimido)tantalum by electrons, with its polarisability, in the gas", "formula": "C4H11N2Ta", "ligands": {"NtBu": "tert-butylimido", "NH2": "amido"}, "about": "Each species is calculated as one molecule in vacuum, in its lowest form found. Molecules are chosen to fill series, and some have never been made.", "series": ["The ions of Ta(NtBu)X, in the gas", "The ions of Ta(NtBu)(NH2)ₙ, in the gas"], "method": {"structure": "The lowest form found of the neutral, a singlet, from starts that the learned potential OrbMol-v2 proposed. It was relaxed in ωB97X-D3(BJ), in PySCF.", "cross_section": "The binary-encounter-Bethe (BEB) model of Kim and Rudd (Phys. Rev. A 50, 3954), a formula with no fitted constant, on the binding and kinetic energies of Hartree–Fock orbitals from PySCF 2.15.1. Those are in def2-TZVP. The level with the largest share (89%) of the orbital that ωB97X-D3(BJ)'s ion lacks is moved to ωB97M-V's vertical ionisation energy, as is any that lies above that, and the others keep Hartree–Fock's energies, which are often too deep. The rates depend strongly on those levels, so they're rougher than the peak. It's the total over all the ions that a collision gives, but leaves out excitation followed by autoionisation. Orbitals of like energies are listed together. Atoms beyond Ne have that basis uncontracted, and SBKJC core potentials, after Huo and Kim (Chem. Phys. Lett. 319, 576). Ionisation from those cores is left out.", "on_G₀W₀'s_levels": "The same sum, on ωB97X-D3(BJ)'s orbitals in that basis, with their binding energies from PySCF's G₀W₀ (density-fitted, by analytic continuation), and with no level moved. Each estimates a band of the photoelectron spectrum, without spin–orbit coupling, though beyond about 20 eV a real band often breaks up into satellites. Levels that DFT puts deeper than 40 eV only keep DFT's energies, and are marked so. A level's make-up is Löwdin's, in the free atoms' orbitals. Each spin has levels of its own, which only roughly stand for the ion's multiplets.", "dipole_and_polarisability": "ωB97M-V without its VV10 term, in PySCF, with all electrons in x2c-TZVPPall and diffuse functions. The polarisability is the electronic part alone, from the dipole in small static fields."}, "checks_against_measurements": ["On 1 measured peak cross section of a transition metal's compound, BEB on Hartree–Fock's levels is off by 0.30 Å² (2.0%), but that is too few to judge. BEB on G₀W₀'s levels is off by 9.7%.", "The rates, and the cross sections away from the peak, aren't checked.", "On 23 measured first photoelectron bands of transition metals' compounds (mostly closed shells), G₀W₀ is off by a mean of 0.25 eV (2.6%) and at most 0.7 eV, which passes the limit of 5% that was set beforehand. Their deeper levels aren't checked.", "On 16 measured polarisabilities (of hydrides, halides, three metallocenes and OsO4), ωB97M-V is off by a mean of 0.31 Å³ (3.6%), which passes the limit of 6% that was set beforehand, as do its trends. It had no case like this one, so this counts as unchecked."], "doubts": ["Some of these results are doubtful; see the notes after them."], "vertical_ionisation_energy_eV": {"ωB97M-V": 6.48, "PBE0-D3(BJ)": 6.27, "r²SCAN-D4": 6.2, "B2GP-PLYP-D3(BJ)": 6.2, "CCSD(T)": 6.49}, "Hartree–Fock_orbitals_[binding_eV,kinetic_eV,electrons]": [[7.5, 22.0, 2, "moved to the ionisation energy"], [10.2, 39.9, 4], [11.6, 37.8, 2], [12.9, 33.1, 4], [13.4, 40.1, 2], [13.7, 28.4, 2], [14.6, 26.8, 4], [15.5, 43.0, 2], [16.2, 26.9, 4], [16.6, 32.0, 2], [18.0, 34.8, 2], [19.6, 41.5, 2], [25.1, 34.8, 4], [26.3, 47.8, 2], [30.4, 50.7, 2], [31.1, 42.3, 2], [49.4, 46.7, 4], [50.2, 45.4, 2], [88.4, 35.9, 2], [305.3, 435.9, 8], [422.7, 601.9, 4]], "BEB_cross_section_Å²": {"8 eV": 0.727, "10 eV": 1.61, "12 eV": 2.75, "15 eV": 4.9, "20 eV": 9.32, "30 eV": 15.4, "50 eV": 20.1, "70 eV": 20.9, "100 eV": 20.2, "200 eV": 15.8, "500 eV": 9.24, "1000 eV": 5.59}, "its_peak": {"eV": 70, "Å²": 20.9}, "BEB_rate_coefficient_for_Maxwellian_electrons_m³_per_s": {"kT = 2 eV": {"value": 2e-15, "with_the_methods'_highest_and_lowest_ionisation_energies": [1.9e-15, 2.3e-15]}, "kT = 3 eV": {"value": 9.1e-15, "with_the_methods'_highest_and_lowest_ionisation_energies": [9.1e-15, 1e-14]}, "kT = 5 eV": {"value": 4e-14, "with_the_methods'_highest_and_lowest_ionisation_energies": [4e-14, 4.3e-14]}, "kT = 10 eV": {"value": 1.7e-13, "with_the_methods'_highest_and_lowest_ionisation_energies": [1.7e-13, 1.7e-13]}}, "on_G₀W₀'s_levels": {"G₀W₀_levels_[binding_eV,kinetic_eV,electrons,make-up]": [[6.4, 21.4, 2, "56% Ta 6s, 32% Ta 5d"], [9.4, 41.5, 4, "54% N 2p, 24% Ta 5d"], [10.5, 39.0, 2, "83% N 2p"], [12.1, 33.8, 4, "62% C 2p, 27% H 1s"], [12.3, 41.1, 2, "41% C 2p, 27% N 2p"], [13.0, 29.1, 2, "57% C 2p, 41% H 1s"], [13.8, 27.5, 4, "58% C 2p, 34% H 1s"], [13.9, 44.0, 2, "67% N 2p"], [15.1, 27.6, 4, "65% C 2p, 24% H 1s"], [15.3, 33.4, 2, "47% C 2p, 20% H 1s"], [16.8, 35.4, 2, "62% N 2p, 30% H 1s"], [17.5, 42.4, 2, "29% C 2p, 22% H 1s"], [22.2, 35.6, 4, "47% C 2s, 32% H 1s"], [22.6, 48.3, 2, "33% N 2s, 23% C 2s"], [26.2, 51.5, 2, "61% N 2s, 29% H 1s"], [26.5, 42.6, 2, "47% C 2s, 22% N 2s"], [44.9, 46.3, 6, "97% Ta 5p", "DFT's"], [79.2, 36.4, 2, "97% Ta 5s", "DFT's"], [279.5, 435.5, 8, "99% C 1s", "DFT's"], [391.6, 601.3, 4, "100% N 1s", "DFT's"]], "BEB_cross_section_Å²": {"8 eV": 0.763, "10 eV": 1.82, "12 eV": 3.23, "15 eV": 6.03, "20 eV": 11.2, "30 eV": 17.9, "50 eV": 22.8, "70 eV": 23.5, "100 eV": 22.5, "200 eV": 17.5, "500 eV": 10.2, "1000 eV": 6.13}, "its_peak": {"eV": 68, "Å²": 23.6}, "BEB_rate_coefficient_for_Maxwellian_electrons_m³_per_s": {"kT = 2 eV": 2.2e-15, "kT = 3 eV": 1.1e-14, "kT = 5 eV": 4.8e-14, "kT = 10 eV": 2e-13}, "agreement": "Its first level, at 6.45 eV, is 1% above ωB97M-V's vertical ionisation energy without its spin–orbit shift. Its peak is 12% above that on Hartree–Fock's levels, and its rate at kT = 3 eV is 17% above theirs."}, "in_ωB97M-V": {"dipole_moment_D": 1.69, "mean_polarisability_Å³": 21.5}, "atoms_in_ωB97X-D3(BJ)_Å": "Ta 0.000 0.000 0.000; C 3.237 -1.940 -0.584; C 2.681 -1.507 0.780; C 2.404 -2.735 1.658; C 3.664 -0.559 1.480; N 1.436 -0.803 0.563; H 2.519 -2.601 -1.096; H 3.416 -1.059 -1.220; H 4.188 -2.484 -0.466; H 1.682 -3.403 1.164; H 1.980 -2.425 2.625; H 3.334 -3.296 1.846; H 3.845 0.331 0.859; H 4.627 -1.064 1.663; H 3.253 -0.227 2.446; N 0.005 -0.059 -1.955; H 0.688 -0.468 -2.576; H -0.750 0.359 -2.492", "notes_on_the_results": {"doubts": ["In the reference determinant of CCSD(T), Ta(NtBu)(NH2) is a mixture of spins (⟨S²⟩ is 0.45, against 0.00 for a pure singlet), which makes CCSD(T) and B2GP-PLYP-D3(BJ) less sure."]}, "run_times": ["ωB97X-D3(BJ) relaxations of a neutral species, with its vibrations, and its single points in four functionals and with spin–orbit coupling, and its ions at that structure, its Hartree–Fock orbitals and its dipole in small fields, in PySCF (18 atoms): 2,580 s on 8 vCPUs (Intel Xeon).", "ωB97X-D3(BJ) single points of a neutral and its cation, with the neutral's Hartree–Fock orbitals and G0W0 levels, in PySCF (18 atoms): 295 s on 8 vCPUs (Intel Xeon)."]}